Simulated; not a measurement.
{"formula": "C16H9NO2S", "space_group": "P-1", "property": "Bader charges", "method": {"name": "r²SCAN+rVV10, with Bader's analysis of the density", "program": "our DFT code", "known_error": "In our tests on over 100 crystals, our DFT code's and VASP's mean charges of an element differed by 0.01 e in the median, and by about 0.3 e at most, in perchlorates, where our DFT code's match a calculation with all the electrons."}, "notes": ["Sites are numbered by element in the order of the structure's list, and are given only where an element's atoms differ by 0.05 e or more.", "A Bader charge is not an oxidation state: in a salt it's usually smaller, and in an alloy it also counts how the atoms share the space.", "Our own script averages the atoms' charges, and gives any maximum of the density on a bond between two like atoms of a non-metal or metalloid to those atoms.", "The remaining notes are on the crystal's structure and ground state.", "In a crystal of molecules, the gap in r²SCAN+rVV10 was typically 35 to 45% narrower than by G₀W₀ in our tests."], "values": {"mean_charges_e": {"C": 0.17, "H": 0.07, "O": -1.19, "N": -1.26, "S": 0.27}, "charges_of_unlike_sites_e": {"C1": -0.04, "C2": 0.01, "C3": -0.03, "C4": -0.03, "C5": 0.53, "C6": -0.04, "C7": -0.02, "C8": -0.22, "C9": -0.03, "C10": 0.56, "C11": 0.05, "C12": -0.03, "C13": 1.57, "C14": 0.48, "C15": 0.0, "C16": -0.03, "H1": 0.04, "H2": 0.05, "H3": 0.07, "H4": 0.05, "H5": 0.05, "H6": 0.1, "H7": 0.11, "H8": 0.07, "H9": 0.08, "O1": -1.17, "O2": -1.22}, "mean_basin_volumes_Å3": {"C": 10.0, "H": 6.7, "O": 15.6, "N": 14.3, "S": 26.5}}, "structure": {"cell": {"a": 8.013, "b": 8.649, "c": 9.007, "alpha": 92.31, "beta": 82.42, "gamma": 82.64}, "sites": [["C", "2i", 0.009, 0.1546, 0.2815], ["C", "2i", 0.0371, 0.7362, 0.9549], ["C", "2i", 0.0846, 0.7426, 0.8001], ["C", "2i", 0.105, 0.1648, 0.974], ["C", "2i", 0.1368, 0.6255, 0.0364], ["C", "2i", 0.1506, 0.0567, 0.2097], ["C", "2i", 0.1979, 0.0617, 0.0559], ["C", "2i", 0.2658, 0.4759, 0.2261], ["C", "2i", 0.2804, 0.4373, 0.4993], ["C", "2i", 0.3247, 0.4297, 0.0778], ["C", "2i", 0.3316, 0.3976, 0.3463], ["C", "2i", 0.3557, 0.3545, 0.6065], ["C", "2i", 0.4546, 0.2969, 0.0377], ["C", "2i", 0.4592, 0.2707, 0.3042], ["C", "2i", 0.4658, 0.8144, 0.5886], ["C", "2i", 0.4827, 0.2286, 0.562], ["H", "2i", 0.0284, 0.8489, 0.5984], ["H", "2i", 0.1454, 0.1701, 0.8546], ["H", "2i", 0.1962, 0.6669, 0.7467], ["H", "2i", 0.1809, 0.5347, 0.5318], ["H", "2i", 0.2249, 0.9759, 0.2724], ["H", "2i", 0.3082, 0.9855, 0.0009], ["H", "2i", 0.3192, 0.3875, 0.7249], ["H", "2i", 0.3685, 0.9122, 0.6254], ["H", "2i", 0.4596, 0.835, 0.3525], ["O", "2i", 0.4845, 0.7755, 0.8426], ["O", "2i", 0.4869, 0.7561, 0.0872], ["N", "2i", 0.2522, 0.5137, 0.9731], ["S", "2i", 0.1108, 0.6332, 0.234]], "relaxed_in": "r²SCAN+rVV10", "starting_structure": "a measured one from the Crystallography Open Database"}, "ground_state": {"method": "r²SCAN+rVV10", "program": "our DFT code", "energy_above_hull_meV_per_atom": 226, "magnetic_order": "none"}, "notes_on_the_results": {"notes": ["The basins leave out 4% of the cell, where the density is under 0.001 electrons per bohr³.", "The remaining notes are on the crystal's structure and ground state.", "Its volume ends 6% smaller than in the measured structure from which it began. The calculation leaves out thermal and zero-point expansion."]}, "run_times": {"this_property": ["Our DFT code, r²SCAN+rVV10 single point with Bader charges (58 atoms, 72 k-points): 44 s on 16 vCPUs (AMD EPYC)."]}}